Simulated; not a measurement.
{"formula": "CaSi2O5", "space_group": "C2/c", "property": "the elastic constants, and the bulk, shear and Young's moduli", "method": {"name": "small strains, starting from the crystal as relaxed in r²SCAN", "program": "our DFT code", "run_in": "r²SCAN", "as_run": ["Our DFT code strained the relaxed crystal, in r²SCAN."], "by_quantity": ["bulk modulus: r²SCAN, Hill's mean"], "in_general": "The cell is strained slightly along each independent direction, its atoms are relaxed, and the elastic constants are read from the stresses, in the ground state's own method and magnetic order. The moduli are Hill's means for a dense polycrystal at 0 K. They say how a perfect crystal gives at first, and nothing of when it yields or breaks. Our DFT code, VASP or ABINIT gives the forces and stresses, and our own scripts fit the constants to them. Outside our DFT code they also relax the atoms, and they correct VASP's stress for its cutoff."}, "notes": ["Our DFT code strained the relaxed crystal, in r²SCAN."], "caution": "Some of these results are doubtful; see the notes after them.", "values": {"bulk_modulus_in_GPa": 181, "shear_modulus_in_GPa": 77, "Young's_modulus_in_GPa": 201}, "structure": {"cell": {"a": 6.355, "b": 8.393, "c": 6.561, "beta": 113.35}, "sites": [["Ca", "4e", 0, 0.3286, 0.25], ["Si", "4a", 0, 0, 0], ["Si", "4e", 0, 0.6857, 0.25], ["O", "4e", 0, 0.0593, 0.25], ["O", "8f", 0.0957, 0.2003, 0.6037], ["O", "8f", 0.1977, 0.4332, 0.9129]], "relaxed_in": "r²SCAN", "starting_structure": "a guess that was made from an entry of the Crystallography Open Database, and that a learned potential may have relaxed"}, "notes_on_the_results": {"notes": ["Elastic constants in GPa (atoms relaxed under strains of about 1%, x along a and y in the plane of a and b): C₁₁ = 276, C₁₂ = 92.0, C₁₃ = 95.8, C₂₂ = 419, C₂₃ = 119, C₃₃ = 381, C₄₄ = 28.7, C₅₅ = 114, C₆₆ = 97.3, C₁₅ = 51.9, C₂₅ = 10.4, C₃₅ = −7.4, C₄₆ = 29.8.", "A polycrystal, by Hill's mean: bulk modulus 181 GPa, shear modulus 76.6 GPa, Young's modulus 201 GPa, Poisson's ratio 0.31. The crystal is so anisotropic that the mean is only a rough guide, since Reuss's and Voigt's bounds put the shear modulus between 53.9 and 99.3 GPa."]}, "run_times": {"this_calculation": ["Our DFT code, r²SCAN relaxation in a fixed cell for the elastic constants, 9 runs (16 atoms, 120 k-points): from 7 s (1 step) to 43 s (5 steps) on 16 vCPUs, summing to 2.5 min."]}}